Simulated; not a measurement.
{"formula": "ScCoIn", "space_group": "Pnma", "property": "magnetic ground state among collinear orders", "method": {"name": "r²SCAN", "program": "dft", "known_error": "On metals of V to Ni other than oxides and halides in our tests, it told rightly whether a magnet has a net moment or is an antiferromagnet in 82 of 96, made strong magnets' net moments 14% too large on average, and gave moments to 13 of 22 that have no magnetic order. Its competing phases and elements may have used any of our builds. Put on one zero, their energies agreed within 0.13 meV per atom in nine of ten, but about one magnetic run in fifty ended in another state."}, "notes": ["The moments are spins alone, and a site's is that within a sphere whose radius is about 0.4 of its atom's shortest bond.", "r²SCAN puts the magnetic metals Cr, Fe and Co too low in energy beside many of their compounds, so one that has been made can seem unstable, most of all where that element is among its competing phases.", "Plain r²SCAN's moments in the antiferromagnetic metals that we tested were about right where the measured ones are large, but 1 to 2 μB too high where those are about 2 μB or less. Plain r²SCAN also gives moments, small or large, to many metals that have no magnetic order."], "caution": "Some of these results are doubtful; see the notes after them.", "structure": {"cell": {"a": 6.958, "b": 3.58, "c": 8.797}, "sites": [["Sc", "4c", 0.0116, 0.25, 0.1792], ["Co", "4c", 0.2731, 0.25, 0.8359], ["In", "4c", 0.1662, 0.25, 0.552]], "relaxed_in": "r²SCAN", "starting_structure": "a guess, made by putting other elements into a known structure and scaling its cell"}, "values": {"magnetic_order": "antiferromagnetic", "kind_of_order_is_decided_in_this_method": true, "net_moment_μB_per_formula_unit": 0.0, "site_moments_μB": {"Sc": [0.22, -0.22, 0.07, -0.07], "Co": [1.39, -1.39, 1.31, -1.31]}, "list_of_orders": [{"order": "the ground state's order (spins opposed in none of the Co–Co pairs at 3.56 Å, half at 3.78 Å, all at 4.66 Å and 3/4 at 6.94 Å)", "energy_meV_per_magnetic_atom": -21}, {"order": "spins opposed in none of the Co–Co pairs at 3.56 Å, half at 3.78 Å, all at 4.66 Å and half at 6.94 Å", "energy_meV_per_magnetic_atom": -15.9}, {"order": "parallel spins", "energy_meV_per_magnetic_atom": 0}, {"order": "spins opposed in none of the Co–Co pairs at 3.56 Å, half at 3.78 Å, half at 4.66 Å and 3/8 at 6.94 Å", "energy_meV_per_magnetic_atom": 15.2}, {"order": "spins opposed in all of the Co–Co pairs at 3.56 Å, none at 3.78 Å, half at 4.66 Å and 3/8 at 6.94 Å (1.0 μB on Co)", "energy_meV_per_magnetic_atom": 90}]}, "ground_state": {"method": "r²SCAN", "program": "dft", "energy_above_hull_meV_per_atom": 111}, "notes_on_the_results": {"notes": ["By their coarse meshes of k-points, the list's energies can be several meV off.", "Spins are parallel out to 3.58 Å, and opposed in half of the Co–Co pairs at 3.79 Å and in all at 4.64 Å.", "This is the lowest state found from 17 collinear starts. The list's distances and energies, per Co, are from rougher runs with fewer k-points, on the structure relaxed from parallel spins. With the two compared states relaxed and with the full k-points, this state lies 31 meV per Co below parallel spins. The list leaves out further states, from +17.8 up.", "In its magnetic order, a distortion shifts atoms by up to 0.07 Å, which is averaged out in the structure that is given."]}}